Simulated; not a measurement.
{"formula": "C10H4Br2O3", "space_group": "P2_1/c", "property": "Bader charges", "method": {"name": "r²SCAN+rVV10, with Bader's analysis of the density", "program": "our DFT code", "known_error": "In our tests on over 100 crystals, our DFT code's and VASP's mean charges of an element differed by 0.01 e in the median, and by about 0.3 e at most, in perchlorates, where our DFT code's match a calculation with all the electrons."}, "notes": ["Sites are numbered by element in the order of the structure's list, and are given only where an element's atoms differ by 0.05 e or more.", "A Bader charge is not an oxidation state: in a salt it's usually smaller, and in an alloy it also counts how the atoms share the space.", "Our own script averages the atoms' charges, and gives any maximum of the density on a bond between two like atoms of a non-metal or metalloid to those atoms.", "The remaining notes are on the crystal's structure and ground state.", "In a crystal of molecules, the gap in r²SCAN+rVV10 was typically 35 to 45% narrower than by G₀W₀ in our tests."], "values": {"mean_charges_e": {"C": 0.3, "H": 0.14, "O": -1.19, "Br": -0.01}, "charges_of_unlike_sites_e": {"C1": 0.05, "C2": -0.08, "C3": 1.04, "C4": -0.01, "C5": 1.04, "C6": 0.02, "C7": 0.06, "C8": 0.47, "C9": -0.06, "C10": 0.49, "H1": 0.16, "H2": 0.1, "H3": 0.14, "H4": 0.15}, "mean_basin_volumes_Å3": {"C": 9.0, "H": 5.7, "O": 16.9, "Br": 32.6}}, "structure": {"cell": {"a": 11.768, "b": 3.795, "c": 20.672, "beta": 95.65}, "sites": [["C", "4e", 0.1379, 0.2512, 0.0768], ["C", "4e", 0.1721, 0.2585, 0.1425], ["C", "4e", 0.1745, 0.0693, 0.9648], ["C", "4e", 0.21, 0.0958, 0.0351], ["C", "4e", 0.2241, 0.708, 0.3595], ["C", "4e", 0.2534, 0.6299, 0.4288], ["C", "4e", 0.2767, 0.1213, 0.1686], ["C", "4e", 0.3152, 0.5417, 0.5606], ["C", "4e", 0.349, 0.526, 0.6271], ["C", "4e", 0.3542, 0.746, 0.4588], ["H", "4e", 0.0568, 0.1407, 0.5568], ["H", "4e", 0.1483, 0.5681, 0.337], ["H", "4e", 0.3, 0.1241, 0.2206], ["H", "4e", 0.4169, 0.6132, 0.9336], ["O", "4e", 0.0861, 0.2029, 0.9395], ["O", "4e", 0.2775, 0.587, 0.8287], ["O", "4e", 0.3884, 0.6998, 0.5217], ["Br", "4e", 0.0744, 0.0431, 0.6999], ["Br", "4e", 0.4916, 0.7104, 0.66]], "relaxed_in": "r²SCAN+rVV10", "starting_structure": "a measured one from the Crystallography Open Database"}, "ground_state": {"method": "r²SCAN+rVV10", "program": "our DFT code", "energy_above_hull_meV_per_atom": 310, "magnetic_order": "none"}, "run_times": {"this_property": ["Our DFT code, r²SCAN+rVV10 single point with Bader charges (76 atoms, 48 k-points): 60 s on 16 vCPUs (Intel Xeon)."]}}